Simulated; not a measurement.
{"formula": "C5H9N3", "space_group": "P2_12_12_1", "property": "Bader charges", "method": {"name": "r²SCAN+rVV10, with Bader's analysis of the density", "program": "our DFT code", "known_error": "In our tests on over 100 crystals, our DFT code's and VASP's mean charges of an element differed by 0.01 e in the median, and by about 0.3 e at most, in perchlorates, where our DFT code's match a calculation with all the electrons."}, "notes": ["Sites are numbered by element in the order of the structure's list, and are given only where an element's atoms differ by 0.05 e or more.", "A Bader charge is not an oxidation state: in a salt it's usually smaller, and in an alloy it also counts how the atoms share the space.", "Our own script averages the atoms' charges, and gives any maximum of the density on a bond between two like atoms of a non-metal or metalloid to those atoms.", "The remaining notes are on the crystal's structure and ground state.", "In a crystal of molecules, the gap in r²SCAN+rVV10 was typically 35 to 45% narrower than by G₀W₀ in our tests."], "caution": "The crystal's structure or ground state is in some doubt; see the notes after the results.", "structure": {"cell": {"a": 5.705, "b": 8.382, "c": 11.3}, "sites": [["C", "4a", 0.0005, 0.4349, 0.0734], ["C", "4a", 0.1298, 0.9761, 0.6366], ["C", "4a", 0.1787, 0.812, 0.4013], ["C", "4a", 0.1946, 0.4114, 0.5801], ["C", "4a", 0.2188, 0.6006, 0.9666], ["H", "4a", 0.0915, 0.0646, 0.7041], ["H", "4a", 0.0405, 0.3546, 0.6163], ["H", "4a", 0.0656, 0.249, 0.3844], ["H", "4a", 0.1507, 0.7621, 0.3133], ["H", "4a", 0.1014, 0.8573, 0.6737], ["H", "4a", 0.1431, 0.1396, 0.9061], ["H", "4a", 0.1671, 0.7147, 0.4655], ["H", "4a", 0.1869, 0.0127, 0.1102], ["H", "4a", 0.2002, 0.3772, 0.2919], ["N", "4a", 0.0213, 0.505, 0.9643], ["N", "4a", 0.1673, 0.4846, 0.145], ["N", "4a", 0.2147, 0.3115, 0.369]], "relaxed_in": "r²SCAN+rVV10", "starting_structure": "a measured one from the Crystallography Open Database"}, "values": {"mean_charges_e": {"C": 0.51, "H": 0.15, "N": -1.29}, "charges_of_unlike_sites_e": {"C1": 1.05, "C2": 0.33, "C3": -0.01, "C4": 0.37, "C5": 0.83, "H1": 0.07, "H2": 0.11, "H3": 0.41, "H4": 0.05, "H5": 0.06, "H6": 0.04, "H7": 0.04, "H8": 0.06, "H9": 0.48, "N1": -1.33, "N2": -1.3, "N3": -1.25}, "mean_basin_volumes_Å3": {"C": 8.8, "H": 5.4, "N": 14.1}}, "ground_state": {"method": "r²SCAN+rVV10", "program": "our DFT code", "energy_above_hull_meV_per_atom": 137, "magnetic_order": "none"}, "notes_on_the_results": {"notes": ["The remaining notes are on the crystal's structure and ground state.", "Its volume ends 6% smaller than in the measured structure from which it began. The calculation leaves out thermal and zero-point expansion.", "Learned potentials relaxed some other structures of this formula and put them higher, and DFT didn't calculate them, so one may still be lower."]}, "run_times": {"this_property": ["Our DFT code, r²SCAN+rVV10 single point with Bader charges (68 atoms, 80 k-points): 57 s on 16 vCPUs (Intel Xeon)."]}}